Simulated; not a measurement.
{"formula": "NaTlCd2O4", "space_group": "I4/mmm", "property": "electric field gradients and quadrupole couplings", "method": {"name": "r²SCAN", "program": "dft", "known_error": "In our tests on 74 crystals, 83 quadrupole couplings of various elements lay typically 10% from the measured ones, and within 25% four times in five, though small ones can be far off."}, "notes": ["The gradients are for atoms at rest. Vzz is the tensor's principal value of largest size. A coupling is the size of eQVzz/h, for the isotope's tabulated quadrupole moment Q (Stone, IAEA, INDC(NDS)-0833, 2021). A site's number counts its element's sites in the structure's order.", "Spin–orbit coupling is left out, which can move the gradients at and beside Tl. In our tests it moved some heavy elements' by next to nothing, and Bi's in Bi₂Se₃ by over half.", "We haven't compared a gradient at Tl with measurement, so the known error doesn't cover it.", "The remaining notes are on the crystal's structure and ground state.", "The gap of an oxide of Zn, Cd, In or tetravalent Sn in r²SCAN is often half the real one."], "values": {"sites": {"Na": {"Vzz_1e21_V_per_m2": 1.14, "asymmetry": 0.0, "Vzz_axis": "along c (towards a neighbouring O)", "isotope": "23Na", "quadrupole_coupling_size_MHz": 2.86, "highest_NQR_line_MHz": 1.43}, "Tl": {"Vzz_1e21_V_per_m2": -20.8, "asymmetry": 0.0}, "Cd": {"Vzz_1e21_V_per_m2": -2.97, "asymmetry": 0.0}, "O1": {"Vzz_1e21_V_per_m2": -8.98, "asymmetry": 0.5, "isotope": "17O", "quadrupole_coupling_size_MHz": 5.56, "highest_NQR_line_MHz": 1.6}, "O2": {"Vzz_1e21_V_per_m2": 2.81, "asymmetry": 0.0, "isotope": "17O", "quadrupole_coupling_size_MHz": 1.74, "highest_NQR_line_MHz": 0.521}}}, "structure": {"cell": {"a": 4.733, "c": 9.324}, "sites": [["Na", "2a", 0, 0, 0], ["Tl", "2b", 0, 0, 0.5], ["Cd", "4d", 0, 0.5, 0.25], ["O", "4c", 0, 0.5, 0], ["O", "4e", 0, 0, 0.2635]], "relaxed_in": "r²SCAN", "starting_structure": "a calculated one from the Alexandria database"}, "ground_state": {"method": "r²SCAN", "program": "dft", "energy_above_hull_meV_per_atom": 17, "magnetic_order": "none"}, "run_times": {"this_property": ["r²SCAN single point with electric field gradients (8 atoms, 400 k-points): 8 s on 4 vCPUs (Intel Xeon)."]}}